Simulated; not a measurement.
{"formula": "CuMnTe4O10", "space_group": "P4_2/nbc", "property": "refractive index and optical absorption", "method": {"name": "r²SCAN+U by independent particles, moved to HSE06's gap, without excitons, local fields, phonons or spin–orbit coupling", "program": "dft", "known_error": "We have no test on magnets, and in our tests on 54 other crystals with direct gaps over 1.2 eV, it missed the refractive index measured below the gap by 3% on average."}, "notes": ["The onsets share the error of HSE06's gap. In our tests on 44 magnetic insulators of 3d metals, HSE06 missed the measured gap, mostly an edge of absorption, by 0.7 eV on average, and was usually too wide.", "The remaining notes are on the crystal's structure and ground state.", "r²SCAN+U can choose the wrong magnetic order, or give one to a crystal that really has none."], "caution": "Some of these results are doubtful; see the notes after them.", "values": {"refractive_index_at_long_wavelengths": 1.96, "electronic_permittivity": 3.84, "refractive_index_at_589_nm": 2.0, "refractive_index_at_589_nm_by_polarisation": {"across c": 1.95, "along c": 2.11}, "birefringence_at_long_wavelengths": 0.152, "birefringence_at_589_nm": 0.165, "abbe_number": 29, "onset_of_direct_absorption_at_1_per_μm_eV": 3.37, "onset_above_band_gap_eV": 0.04, "onset_of_direct_absorption_at_10_per_μm_eV": 3.92, "direct_absorption_at_589_nm_per_μm": 0, "efficiency_of_an_ideal_solar_cell_0.5_μm_thick_by_direct_absorption_percent": 1.5}, "structure": {"origin_choice": 2, "cell": {"a": 8.799, "c": 12.725}, "sites": [["Cu", "4c", 0.25, 0.25, 0.25], ["Mn", "4a", 0.25, 0.25, 0], ["Te", "16k", 0.0378, 0.5703, 0.1174], ["O", "8j", 0.5477, 0.5477, 0.25], ["O", "16k", 0.0215, 0.1214, 0.9515], ["O", "16k", 0.1152, 0.1705, 0.3619]], "relaxed_in": "r²SCAN+U (U = 1.7 eV on Mn)", "starting_structure": "a calculated one from the Materials Project"}, "ground_state": {"method": "r²SCAN+U", "program": "dft", "energy_above_hull_meV_per_atom": 0, "magnetic_order": "antiferromagnetic", "kind_of_order_is_decided_in_this_method": false}, "notes_on_the_results": {"notes": ["Every transition is moved up by 1.87 eV, which makes the least direct gap 3.33 eV, as in HSE06. That is also its band gap.", "The transition across r²SCAN+U's least direct gap, at A, is forbidden or nearly so: its Kane energy 2|p|²/m is under 0.01 eV. No transition at that point up to 3.0 eV higher has a mean Kane energy of 1 eV.", "The polarisations' onsets lie close together: their spread, from where one reaches 1 per μm to where all do, is 0.04 eV.", "Up to 10 eV, the mean ε₂, smoothed by 0.1 eV, has peaks of 0.63 at 4.0 eV and 5.9 at 7.8 eV.", "The shift exceeds the gap that it corrects, so the strength of the absorption near the edge is uncertain. Where that absorption is strong, the index is uncertain too, even at long wavelengths. In a magnet one shift for all transitions is crude, and those within an ion's own shell, which colour many such crystals, are missing. If p, d or f levels of Te form a band edge, spin–orbit coupling mixes them, which can brighten a weak or forbidden transition, though not one that parity forbids.", "The remaining notes are on the crystal's structure and ground state.", "The magnetic order is undecided, since the lowest states are too close to rank with confidence.", "The crystal has moments on Cu, which has no U, and in our tests on such compounds the gap in r²SCAN+U was typically a third of HSE06's."]}, "run_times": {"this_property": ["HSE06 single point with band energies (64 atoms, 4 k-points, bands at 3 k-points, spin-polarised): 75 s on 32 vCPUs (AMD EPYC).", "r²SCAN+U single point with independent-particle optics (64 atoms, 36 k-points, 18-point k-mesh for the optics, 539 bands, k·p interpolation between the k-points, spin-polarised): 9.8 min on 16 vCPUs (Intel Xeon Platinum 8259CL).", "r²SCAN+U single point with independent-particle optics (64 atoms, 36 k-points, 1 k-point for the optics, 103 empty bands, spin-polarised): 5.0 min on 16 vCPUs (AMD EPYC).", "Together these used 4.6 vCPU-hours."]}}